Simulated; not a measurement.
{"formula": "Ca5(BO3)3F", "space_group": "Cm", "property": "point defect", "of": {"defect": "F vacancy"}, "method": {"name": "HSE06 supercell at one k-point, with the atoms held where r²SCAN left them after a search in PBEsol, and corrected for its size", "program": "VASP 6.6.1, with our DFT code for the band gap and the permittivities, and pydefect 0.10.1 for the correction", "known_error": "Seven anion vacancies' levels were 0.5 eV from measured ones on average."}, "notes": ["Charges from +1 to −1 were calculated, in a supercell of 72 atoms whose images lie 9.7 Å apart. There, at one mean-value k-point, away from Γ, VASP relaxed six defect structures with PBEsol, and then, with r²SCAN, the best at each charge that the defect held. A relaxation stops, often at its first step in the second functional, once it is predicted to gain under 4 meV more in the first or 8 meV in the second, and that gain is counted. One that runs out of steps may have up to 50 meV left. The size correction (after Kumagai and Oba) uses a static permittivity of 7.2 to 14.9 by axis.", "The remaining notes are on the crystal's structure and ground state.", "The gap in r²SCAN is typically 20 to 30% too narrow, by our tests."], "caution": "Some of these results are doubtful; see the notes after them.", "values": {"host_band_gap_eV": 6.04, "stable_charges": [1, 0, -1], "transition_levels": [{"charges": "+1/0", "above_valence_band_eV": 3.55, "below_conduction_band_eV": 2.49}, {"charges": "0/-1", "above_valence_band_eV": 5.11, "below_conduction_band_eV": 0.93}]}, "structure": {"cell": {"a": 8.122, "b": 16.041, "c": 3.534, "beta": 100.77}, "sites": [["Ca", "2a", 0, 0, 0], ["Ca", "4b", 0.112, 0.3824, 0.2933], ["Ca", "4b", 0.235, 0.1783, 0.6357], ["B", "2a", 0.3542, 0, 0.6758], ["B", "4b", 0.4194, 0.304, 0.0495], ["O", "2a", 0.1822, 0, 0.5869], ["O", "4b", 0.0569, 0.1453, 0.06], ["O", "4b", 0.2639, 0.3272, 0.8476], ["O", "4b", 0.4321, 0.2282, 0.2368], ["O", "4b", 0.4413, 0.0742, 0.7212], ["F", "2a", 0.7952, 0, 0.3928]], "relaxed_in": "r²SCAN", "starting_structure": "a measured one from the Crystallography Open Database"}, "ground_state": {"method": "r²SCAN", "program": "our DFT code", "energy_above_hull_meV_per_atom": 4, "magnetic_order": "none"}, "notes_on_the_results": {"notes": ["VASP then ran HSE06 on three of the defect's structures and on the perfect cell, with the atoms held. Those are the states that were stable in r²SCAN or might become so, and the hybrid hasn't tested any other charge. The valence-band top is the perfect cell's highest level, moved by r²SCAN's step from its k-point to the true top, and the gap of 6.0 eV is HSE06's by our DFT code.", "As the Fermi level rises through the gap, the defect's charge goes from +1 to 0, then −1. (+1/0) lies 3.55 eV above the valence-band top and 2.49 eV below the conduction-band bottom. (0/−1) lies 5.11 eV above the valence-band top and 0.93 eV below the conduction-band bottom.", "Counting from the valence-band top, the study from r²SCAN's energies, in the same gap, has (+1/0) at 3.44 eV; (0/−1) at 5.13 eV.", "At a charge of +1, its 4 nearest Ca (at first 2.36 to 2.46 Å away) move about 0.2 Å outwards. At a charge of 0, with one unpaired electron and 67% of the atoms' spin on four Ca, its 4 nearest Ca (at first 2.36 to 2.46 Å away) move about 0.05 Å outwards. At a charge of −1, its 4 nearest Ca (at first 2.36 to 2.46 Å away) move about 0.05 Å inwards.", "HSE06 often makes so wide a gap too narrow, by a few tenths of an eV or, in the widest, by over 2 eV, so levels may lie further from one edge or both than is given, and one just inside the true gap may be missed."]}, "run_times": {"this_property": ["Our DFT code, r²SCAN single point (18 atoms, 48 k-points): 20 s on 4 vCPUs (Intel Xeon).", "Our DFT code, HSE06 single point with band energies (18 atoms, 24 k-points, bands at 1 k-point): 33 s on 16 vCPUs (AMD EPYC).", "Our DFT code, r²SCAN single point with band energies (18 atoms, 81 k-points, bands at 4 k-points): 35 s on 4 vCPUs (Intel Xeon).", "Our DFT code, r²SCAN DFPT Γ-point phonons, permittivity and Born charges with their ground state (18 atoms, 48 k-points, further k-points of its own for the field's response): 5 s on one H100 GPU.", "pydefect, finite-size charge corrections, 7 runs: 2 s each on 4 vCPUs, summing to 14 s.", "Its runs, timed or not, include those on the perfect crystal, and the semilocal search for the defect's structures."]}}